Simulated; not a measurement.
{"formula": "RbMnAsO", "space_group": "Pmc2_1", "property": "magnetic ground state among collinear orders", "method": {"name": "r²SCAN", "program": "dft", "known_error": "On insulators without a U in our tests, it told rightly whether a magnet has a net moment or is an antiferromagnet in 124 of 135, missed measured ordered moments by 0.4 μB on average, and gave an order to 9 of 22 that really have none. Its competing phases and elements may have used any of our builds. Put on one zero, their energies agreed within 0.13 meV per atom in nine of ten, but about one magnetic run in fifty ended in another state."}, "notes": ["The moments are spins alone, and a site's is that within a sphere whose radius is about 0.4 of its atom's shortest bond."], "caution": "Some of these results are doubtful; see the notes after them.", "structure": {"cell": {"a": 3.245, "b": 6.677, "c": 8.215}, "sites": [["Rb", "2a", 0, 0.1368, 0], ["Mn", "2b", 0.5, 0.3404, 0.365], ["As", "2b", 0.5, 0.3868, 0.6605], ["O", "2a", 0, 0.2186, 0.3298]], "relaxed_in": "r²SCAN", "starting_structure": "a calculated one from the Open Quantum Materials Database"}, "values": {"magnetic_order": "antiferromagnetic", "kind_of_order_is_decided_in_this_method": true, "net_moment_μB_per_formula_unit": 0.0, "site_moments_μB": {"Mn": [3.03, -3.03], "As": [0.25, -0.25]}, "list_of_orders": [{"order": "the ground state's order (spins opposed in all of the Mn–Mn pairs at 3.24 Å, none at 4.63 Å and all at 6.13 Å)", "energy_meV_per_magnetic_atom": -212}, {"order": "spins opposed in half of the Mn–Mn pairs at 3.24 Å, none at 4.63 Å and all at 6.13 Å", "energy_meV_per_magnetic_atom": -79}, {"order": "parallel spins", "energy_meV_per_magnetic_atom": 0}, {"order": "spins opposed in none of the Mn–Mn pairs at 3.24 Å, none at 4.63 Å and all at 6.13 Å", "energy_meV_per_magnetic_atom": 2.0}]}, "ground_state": {"method": "r²SCAN", "program": "dft", "energy_above_hull_meV_per_atom": 222}, "notes_on_the_results": {"notes": ["By their coarse meshes of k-points, the list's energies can be several meV off.", "Spins are opposed in all of the Mn–Mn pairs at 3.24 Å and in none at 4.63 Å. The spins form (110) layers 0.9 to 2.0 Å apart, two up and two down.", "This is the lowest state found from 20 collinear starts. The list's distances and energies, per Mn, are from rougher runs with fewer k-points, on one structure close to the final one. With the two compared states relaxed and with the full k-points, this state lies 181 meV per Mn below parallel spins. The list leaves out further states, from +42 up. In the list, the states at −79, 0 and +2.0 are metals.", "Without a U, the gap in r²SCAN of a compound with moments on an open d shell can be several times too narrow."]}}